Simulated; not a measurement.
{"molecule": "Si(CF3)Cl3", "what": "The cross section and rate for the ionisation of trichloro(trifluoromethyl)silane by electrons, with its polarisability, in the gas", "formula": "CCl3F3Si", "ligands": {"CF3": "trifluoromethyl"}, "about": "Each species is calculated as one molecule in vacuum, in its lowest form found. Molecules are chosen to fill series, and some have never been made.", "series": ["The ions of M(CF3)Cl3, in the gas", "The ions of SiCl3X, in the gas", "The ions of Si(CF3)X3, in the gas", "The ions of Si(CF3)₄₋ₙClₙ, in the gas", "The ions of Si(CF3)Clₙ, in the gas"], "method": {"structure": "The lowest form found of the neutral, a singlet, from starts that the learned potential OrbMol-v2 proposed. It was relaxed in ωB97X-D3(BJ), in PySCF.", "cross_section": "The binary-encounter-Bethe (BEB) model of Kim and Rudd (Phys. Rev. A 50, 3954), a formula with no fitted constant, on the binding and kinetic energies of Hartree–Fock orbitals from PySCF 2.15.1. Those are in def2-TZVP. The level with the largest share (93%) of the orbital that ωB97X-D3(BJ)'s ion lacks is moved to ωB97M-V's vertical ionisation energy, as is any that lies above that, and the others keep Hartree–Fock's energies, which are often too deep. The rates depend strongly on those levels, so they're rougher than the peak. It's the total over all the ions that a collision gives, but leaves out excitation followed by autoionisation. Orbitals of like energies are listed together. Atoms beyond Ne have that basis uncontracted, and SBKJC core potentials, after Huo and Kim (Chem. Phys. Lett. 319, 576). Ionisation from those cores is left out.", "on_G₀W₀'s_levels": "The same sum, on ωB97X-D3(BJ)'s orbitals in that basis, with their binding energies from PySCF's G₀W₀ (density-fitted, by analytic continuation), and with no level moved. Each estimates a band of the photoelectron spectrum, without spin–orbit coupling, though beyond about 20 eV a real band often breaks up into satellites. Levels that DFT puts deeper than 40 eV only keep DFT's energies, and are marked so. A level's make-up is Löwdin's, in the free atoms' orbitals.", "dipole_and_polarisability": "ωB97M-V without its VV10 term, in PySCF, with all electrons in x2c-TZVPPall and diffuse functions. The polarisability is the electronic part alone, from the dipole in small static fields."}, "checks_against_measurements": ["On 13 measured peak cross sections of main-group molecules (etchants, CO2 and halides of Si, Ga, Ge and Sn), BEB on Hartree–Fock's levels is off by a mean of 1.54 Å² (20.6%), and it misses the limits that were set beforehand (20% in values, 50% in their differences, and 85% of those with the right sign). Its mean signed error is -9.8%, and its largest is 3.71 Å². Its differences between related molecules are 38% off, and 10 of the 11 that are clearly not zero have the right sign. On those 13, BEB on G₀W₀'s levels is off by 22.7%, and misses the limits too. On 7 more (alcohols, oxides of nitrogen and C2H2), which are too few to judge, the two are off by 12.5% and 20.6%, or 16.1% and 19.5% with a rough value for SiMe4.", "The rates, and the cross sections away from the peak, aren't checked.", "On 240 measured photoelectron bands up to 20 eV, of 50 small closed-shell molecules with no metal (matched in order), G₀W₀ is off by a mean of 0.24 eV (1.6%) and at most 1.0 eV, which passes the limit of 3% that was set beforehand. On 58 measured first bands of closed shells, many with heavy atoms, G₀W₀ is off by a mean of 0.15 eV (1.3%) and at most 0.5 eV, which passes the limit of 3% that was set beforehand. Radicals' aren't checked.", "On 16 measured polarisabilities (of hydrides, halides, three metallocenes and OsO4), ωB97M-V is off by a mean of 0.31 Å³ (3.6%), which passes the limit of 6% that was set beforehand, as do its trends. It had no case like this one, so this counts as unchecked."], "vertical_ionisation_energy_eV": {"ωB97M-V": 12.01, "PBE0-D3(BJ)": 11.65, "r²SCAN-D4": 11.27, "B2GP-PLYP-D3(BJ)": 12.02, "CCSD(T)": 12.25}, "Hartree–Fock_orbitals_[binding_eV,kinetic_eV,electrons]": [[13.2, 25.1, 2], [13.4, 40.8, 2, "moved to the ionisation energy"], [13.6, 24.6, 4], [14.3, 23.0, 4], [15.7, 39.6, 2], [16.3, 23.2, 4], [18.0, 94.4, 2], [18.4, 90.1, 4], [19.3, 31.2, 2], [19.6, 84.5, 4], [22.6, 75.6, 4], [23.0, 54.9, 2], [26.8, 75.0, 2], [30.8, 14.9, 4], [32.0, 12.7, 2], [44.7, 105.3, 4], [47.2, 91.6, 2], [313.1, 436.5, 2], [717.0, 1013.4, 6]], "BEB_cross_section_Å²": {"15 eV": 0.649, "20 eV": 3.27, "30 eV": 8.05, "50 eV": 12.7, "70 eV": 14.2, "100 eV": 14.4, "200 eV": 12.0, "500 eV": 7.37, "1000 eV": 4.55}, "its_peak": {"eV": 88, "Å²": 14.4}, "BEB_rate_coefficient_for_Maxwellian_electrons_m³_per_s": {"kT = 2 eV": {"value": 9.6e-17, "with_the_methods'_highest_and_lowest_ionisation_energies": [9.2e-17, 1.1e-16]}, "kT = 3 eV": {"value": 1.2e-15, "with_the_methods'_highest_and_lowest_ionisation_energies": [1.2e-15, 1.3e-15]}, "kT = 5 eV": {"value": 1.1e-14, "with_the_methods'_highest_and_lowest_ionisation_energies": [1.1e-14, 1.2e-14]}, "kT = 10 eV": {"value": 7.7e-14, "with_the_methods'_highest_and_lowest_ionisation_energies": [7.6e-14, 7.9e-14]}}, "on_G₀W₀'s_levels": {"G₀W₀_levels_[binding_eV,kinetic_eV,electrons,make-up]": [[12.4, 50.2, 2, "46% Cl 3p, 27% F 2p"], [12.5, 25.5, 2, "100% Cl 3p"], [12.9, 25.5, 4, "97% Cl 3p"], [13.5, 23.3, 4, "98% Cl 3p"], [14.5, 38.7, 2, "53% Cl 3p, 25% F 2p"], [15.4, 50.9, 4, "50% Cl 3p, 40% F 2p"], [15.5, 96.4, 2, "100% F 2p"], [16.0, 63.7, 4, "60% F 2p, 29% Cl 3p"], [17.1, 83.7, 4, "97% F 2p"], [17.8, 33.2, 2, "48% Cl 3p, 21% F 2p"], [20.4, 77.2, 4, "74% F 2p"], [20.5, 46.7, 2, "40% F 2p, 29% C 2p"], [23.8, 77.1, 2, "48% F 2p, 21% C 2s"], [26.1, 15.1, 4, "84% Cl 3s"], [27.1, 12.6, 2, "72% Cl 3s"], [38.4, 105.7, 4, "82% F 2s"], [40.9, 90.0, 2, "69% F 2s"], [286.5, 435.9, 2, "100% C 1s", "DFT's"], [675.1, 1012.8, 6, "100% F 1s", "DFT's"]], "BEB_cross_section_Å²": {"15 eV": 0.978, "20 eV": 4.18, "30 eV": 9.57, "50 eV": 14.7, "70 eV": 16.2, "100 eV": 16.2, "200 eV": 13.5, "500 eV": 8.23, "1000 eV": 5.07}, "its_peak": {"eV": 85, "Å²": 16.4}, "BEB_rate_coefficient_for_Maxwellian_electrons_m³_per_s": {"kT = 2 eV": 1.3e-16, "kT = 3 eV": 1.6e-15, "kT = 5 eV": 1.4e-14, "kT = 10 eV": 9.2e-14}, "agreement": "Its first level, at 12.41 eV, is 3% above ωB97M-V's vertical ionisation energy without its spin–orbit shift. Its peak is 13% above that on Hartree–Fock's levels, and its rate at kT = 3 eV is 32% above theirs."}, "in_ωB97M-V": {"dipole_moment_D": 1.35, "mean_polarisability_Å³": 11.7}, "atoms_in_ωB97X-D3(BJ)_Å": "Si 0.000 0.000 0.000; F -2.119 -0.245 1.688; C -1.104 0.609 1.454; F -0.396 0.720 2.594; F -1.642 1.816 1.192; Cl 1.465 1.354 -0.273; Cl 0.758 -1.793 0.514; Cl -1.162 -0.149 -1.637", "run_times": ["ωB97X-D3(BJ) relaxations of a neutral species, with its vibrations, and its single points in four functionals and with spin–orbit coupling, and its ions at that structure, its Hartree–Fock orbitals and its dipole in small fields, in PySCF (8 atoms): 477 s on 8 vCPUs (Intel Xeon).", "ωB97X-D3(BJ) single points of a neutral and its cation, with the neutral's Hartree–Fock orbitals and G0W0 levels, in PySCF (8 atoms): 109 s on 8 vCPUs (AMD EPYC)."]}